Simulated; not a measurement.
{"formula": "LiGaS2", "space_group": "Pna2_1", "property": "the gap and the moments in a hybrid functional", "method": {"name": "a hybrid functional, starting from the crystal as relaxed in r²SCAN", "program": "dft", "settings": {"hybrid": "PBE0"}, "run_in": "PBE0", "as_run": ["The DFT code calculated the crystal as relaxed in r²SCAN, with no atom moved, in PBE0, which has 25% exact exchange at every range, with the rest of exchange and correlation from PBE."], "in_general": "Bands and any moments are made self-consistent in the hybrid from the ground state's magnetic order, with atoms held and without spin–orbit coupling. The less a crystal screens, the more exact exchange it needs. In our tests against 125 nonmagnetic solids' measured gaps, HSE06 was mostly nearer where PBE0 gave under 5 eV, which averaged 0.5 too wide. PBE0 was nearer above. Beyond 6.5 eV both fell short. The DFT code gives the levels and the moments, and our own scripts find the band edges among them."}, "notes": ["The DFT code calculated the crystal as relaxed in r²SCAN, with no atom moved, in PBE0, which has 25% exact exchange at every range, with the rest of exchange and correlation from PBE."], "structure": {"cell": {"a": 6.532, "b": 7.87, "c": 6.244}, "sites": [["Li", "4a", 0.0854, 0.1224, 0], ["Ga", "4a", 0.0734, 0.626, 0.0037], ["S", "4a", 0.0663, 0.6163, 0.3699], ["S", "4a", 0.0944, 0.1363, 0.3892]], "relaxed_in": "r²SCAN", "starting_structure": "a measured one from the Crystallography Open Database"}, "values": {"band_gap_by_PBE0_in_eV": 4.94}, "notes_on_the_results": {"notes": ["Band gap (PBE0): 4.94 eV, direct, at Γ. r²SCAN's own gap is 3.66 eV, and direct."]}, "run_times": {"this_calculation": ["PBE0 single point with band energies (16 atoms, 3×3×3 k-mesh, bands at 7 k-points): 35 s on 16 vCPUs (AMD EPYC)."]}}